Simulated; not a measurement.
{"title": "Sb₂(g) → Sb₂*, on AlAs(110)", "sort": "adsorption of a growth species", "process": "epitaxy on AlAs from the vapour, or its doping, pretreatment or contamination", "equation": "Sb₂(g) → Sb₂*", "surface": "AlAs(110): unreconstructed, and the face of cleavage rather than the usual one of growth. It is clean. In the equation, * marks a group on the surface.", "molecules": ["diantimony"], "series": [{"series": "adsorption of a growth species, as the reaction changes (crystal: AlAs; face: (110); cover: none)", "what_changes": "the reaction", "here": "Sb₂(g) → Sb₂*"}, {"series": "adsorption of a growth species, as the crystal changes (reaction: Sb₂(g) → Sb₂*; face: (110); cover: none)", "what_changes": "the crystal", "here": "AlAs"}, {"series": "adsorption of a growth species, as the face changes (reaction: Sb₂(g) → Sb₂*; crystal: AlAs; cover: none)", "what_changes": "the face", "here": "(110)"}], "method": {"slab": "The slab has 5 atomic layers, and was built at the bulk's r²SCAN+rVV10 lattice constants. Its lowest layer is held, as is the underside's ending of H. The top's reconstruction and cover were chosen, and weren't tested against others. For this record DFT relaxed all but the 24 held atoms of the slab's 72 (Al₃₀As₃₀H₁₂), in a periodic cell of 12.02 by 11.33 Å at 90° (1.36 nm²) that is 25 Å high. Any DFT that went into making the slab beforehand, as for its lattice constants, was done in our DFT code, another plane-wave PAW code.", "dft": "Plane-wave PAW DFT in VASP 6.6.1, with a cutoff of 500 eV, a 2×2 mesh of k-points shifted from Γ by 0.5 and 0.5 of a step, Gaussian smearing of 0.02 eV and a dipole correction. Each gas is one molecule in a box, at the same cutoff. The PAW datasets are VASP's Al, As_d, H_GW and Sb_GW, whose projectors are applied in real space on slabs. Structures were converged on r²SCAN+rVV10's own forces, to 0.03 eV/Å unless a doubt says otherwise, by our optimiser, in which a learned potential only chooses the next point. Each energy is then a single point from a fresh start, with its total moment held at a whole number. Where a closed shell on a slab had orbitals that polarise easily, or a narrow gap, a start with opposed moments was tried too, and a triplet if that won, if the gap was narrow or, in r²SCAN+rVV10, if one atom had filled and empty levels close together. A molecule with a small gap was tried at other total moments. Other methods began from r²SCAN+rVV10's moments, and on a slab kept an open shell's total. The lowest state is given, and that search can miss a lower one. The values in HSE06-D3(BJ), rev-vdW-DF2 and RPBE are such single points on r²SCAN+rVV10's structures, and not those methods' own minima or saddles. RPBE has no dispersion term, so can put a state that dispersion binds, as it does a large adsorbed molecule, far too high. Short launches in RPBE start each run, seed its spins, and print the charges of r²SCAN+rVV10's orbitals, which they then hold still. Their energies and forces, of which VASP can warn, aren't used.", "search": "Where a state's sites or forms were searched, that was done with the potential PET-MAD (PET-MAD-S 1.6, learned from r²SCAN without spin), with D3(BJ) added. DFT relaxed the lowest few, and its lowest is given, passing over any that were seen to have split or swapped atoms. A lower form may exist."}, "known_errors": ["This sort of step hasn't been checked against measurements. Where 17 of our saddles' energies from the gas were set against experiments, mostly for small molecules on silicon and metals, r²SCAN+rVV10 was off by 0.38 eV on average (70% of their mean size), and too low in 16. On the same structures the error was 0.30 eV (55%) in rev-vdW-DF2, 0.28 eV (51%) in RPBE. These checks, and any counts of repeated searches, are from calculations in our DFT code, another code. On our DFT code's structures for 81 cases, VASP's barriers and energies differed from that code's by a mean 0.016 eV in r²SCAN+rVV10 (1.4% of their mean size), by 0.009 eV or less in HSE06-D3(BJ) and RPBE (under 1%), and by 0.031 eV in rev-vdW-DF2 (3%). In the 38 quickest of 64 cases that were repeated whole, r²SCAN+rVV10's values differed by a median 0.013 eV (1%). But three of those searches ended with another path or site, and had values up to fourfold, or 1.5 eV, apart.", "In our DFT code, a finer k-mesh moved barriers and reaction energies by under 0.01 eV on average (under 1%), and by 0.17 eV at most.", "Energies are electronic ones, extrapolated to no smearing, with no zero-point, thermal or entropy terms and no spin–orbit coupling. They hold for this slab and coverage, and the slab's size wasn't varied for this case."], "values": [{"quantity": "adsorption energy", "definition": "The energy with the molecule in the lowest place that was found, less that of the surface and the molecule apart, so it's negative where it binds. No path from the gas was calculated.", "eV": {"r²SCAN+rVV10": -1.98, "HSE06-D3(BJ)": -2.43, "rev-vdW-DF2": -1.84, "RPBE": -1.03}, "agreement": "The slab's 3 methods with dispersion agree on the sign, and span 0.59 eV, or 30% of r²SCAN+rVV10's value. RPBE, without dispersion, has the same sign as r²SCAN+rVV10."}], "notes": ["HSE06-D3(BJ)'s exact exchange is on VASP's coarser grid (PRECFOCK = Fast). "], "states": {"about": "All of these are r²SCAN+rVV10's, unless a key names another method. An atom's number is its place in the cell, and a bonded neighbour is any atom within about 1.3 times the sum of the covalent radii, which at a saddle can be a mere contact. A slab's gap and edges are those of the whole thin slab at its k-points, surface states and underside included, so they aren't the material's own. Those points omit Γ, so they can overstate even the slab's gap, and serve only to compare states. Where a molecule has no bound empty level, its LUMO is a state of its box. The dipole is the whole cell's, and is positive where its positive end is on top. Bader's charges are from VASP's smooth valence density, in basins that critic2 found, and in tests lay up to 0.23 e from those of our DFT code (about 6% of Si's, and 10% of H's). ", "each": [{"state": "the surface", "formula": "Al₃₀As₃₀H₁₂", "forms_relaxed_by_dft": 1, "gap_eV": {"r²SCAN+rVV10": 1.85, "HSE06-D3(BJ)": 2.2}, "band_edges_from_the_vacuum_eV": {"r²SCAN+rVV10": {"highest_filled": -5.81, "lowest_empty": -3.96}, "HSE06-D3(BJ)": {"highest_filled": -6.0, "lowest_empty": -3.8}}, "dipole_e_Å": 0.06}, {"state": "Sb₂ in the gas", "formula": "Sb₂", "bonded_neighbours_Å": {"Sb1": "Sb2 2.48", "Sb2": "Sb1 2.48"}, "bader_charges_e": {"Sb1": 0.0, "Sb2": 0.0}, "homo_lumo_gap_eV": {"r²SCAN+rVV10": 2.59, "HSE06-D3(BJ)": 2.99}}, {"state": "Sb₂ on the surface", "formula": "Al₃₀Sb₂As₃₀H₁₂", "forms_relaxed_by_dft": 8, "bonded_neighbours_Å": {"Sb73": "Sb74 2.79, As11 2.81, Al9 2.83", "Sb74": "Al8 2.66, As5 2.77, Sb73 2.79"}, "bader_charges_e": {"Sb73": -0.23, "Sb74": -0.19}, "gap_eV": {"r²SCAN+rVV10": 1.52, "HSE06-D3(BJ)": 1.86}, "band_edges_from_the_vacuum_eV": {"r²SCAN+rVV10": {"highest_filled": -5.35, "lowest_empty": -3.83}, "HSE06-D3(BJ)": {"highest_filled": -5.52, "lowest_empty": -3.65}}, "dipole_e_Å": 0.12, "positions_Å": "As5 6.13 4.02 15.44; Al8 3.99 5.35 15.03; Al9 7.97 5.66 15.23; As11 6.12 9.66 15.33; Sb73 7.08 7.64 17.03; Sb74 5.13 5.68 17.41"}]}, "run_times": ["relaxations with the learned potential PET-MAD and D3(BJ) (74 atoms): 93 s on 8 vCPUs (Intel Xeon).", "r²SCAN+rVV10 relaxation in VASP, with the learned potential PET-MAD choosing the steps, 9 runs (72 to 74 atoms): 518 to 2,232 s each on 32 vCPUs (AMD EPYC, Intel Xeon).", "r²SCAN+rVV10 single point in VASP, after a rough start in RPBE, 9 runs (72 to 74 atoms): 297 to 3,125 s each on 32 vCPUs (AMD EPYC, Intel Xeon).", "rev-vdW-DF2 single point in VASP, after a rough start in RPBE, 2 runs (72 to 74 atoms): 620 to 737 s each on 32 vCPUs (AMD EPYC, Intel Xeon).", "RPBE single point in VASP, after a rough start in RPBE, 2 runs (72 to 74 atoms): 380 to 405 s each on 32 vCPUs (AMD EPYC, Intel Xeon).", "HSE06-D3(BJ) single point in VASP, after a rough start in RPBE, 2 runs (72 to 74 atoms): 3,199 to 10,707 s each on 32 vCPUs (AMD EPYC).", "r²SCAN+rVV10 relaxation of a molecule in VASP, with the learned potential PET-MAD choosing the steps (2 atoms): 79 s on 8 vCPUs (AMD EPYC).", "r²SCAN+rVV10 single point of a molecule in VASP, after a rough start in RPBE (2 atoms): 177 s on 8 vCPUs (AMD EPYC).", "rev-vdW-DF2 single point of a molecule in VASP, after a rough start in RPBE (2 atoms): 91 s on 8 vCPUs (AMD EPYC).", "RPBE single point of a molecule in VASP, after a rough start in RPBE (2 atoms): 51 s on 8 vCPUs (AMD EPYC).", "HSE06-D3(BJ) single point of a molecule in VASP, after a rough start in RPBE (2 atoms): 81 s on 8 vCPUs (AMD EPYC)."]}